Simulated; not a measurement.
{"subject": "A step of wet etching: the Al–O bond of [Al(OH)₃–OSi(OH)₃]⁻, attacked in water by H₃PO₄, with 3 further water molecules", "context": "The cluster is a free molecule that stands for one site of a silicate of Al, with no lattice to hold it. A metal starts with at most four neighbours here, fewer than it has in many solids, and so may react far more easily than its film. Its levels include its uptake of water, which is taken to be fast, so they aren't like for like with a nonmetal's. It can take up only the case's own few waters, which it shares with any second metal, so it may still have too few. The etchant is met in hot phosphoric acid. Clusters and etchants are crossed systematically, so this needn't be a workable etch, and one step's rate isn't a film's etch rate.", "cluster_smiles": "O[Si](O)(O)[O:2][Al-:1]([OH])([OH])[OH]", "etchant_smiles": "[OH:3]P(O)(O)=O", "numbered_atoms": "1 is the centre, 2 leaves it, and 3 or an atom like it attacks. Protons on N, O, S and halogens are free to move, so the names are of the starting forms.", "total_charge": -1, "method": {"search": "A learned potential (OrbMol-v2), with a correction for the solvent that we fitted to DFT, searched at random for the complexes, intermediates and saddles, with protons passing directly or by way of the other molecules. It kept only paths on which the named etchant breaks the named bond, though a water may bind the centre too, and which leave the cluster's other bonds whole. So an attack by another of the molecules, on another bond or on a capping group may be faster. It also left out structures with a further bridge to a metal, which can be much lower. Most of that search ran on a quicker network that we taught to copy the potential, which then refined the lowest. A second search tried more of the waters on each metal, and other ways of sharing them and their protons, at the minima and saddles of the likelier paths, and a third did so again at those that then seemed to decide the barrier. DFT converged those that seemed clearly lower, and ωB97M-V chose among them. B3LYP-D4 binds each of a metal's ligands about 10 kJ/mol more weakly than ωB97M-V. That, and its liking for H₃O⁺, were then allowed for in choosing those forms, the paths and the side wells. All structures are closed shells, so no path by way of radicals, or of the solid's own electrons and holes, was searched.", "structures_and_vibrations": "B3LYP-D4 in PySCF, in a C-PCM continuum of water with SMD's radii (but at least 2 Å for metals), then converged the lowest candidates, followed each saddle downhill to both its ends by relaxations in short steps, and gave the vibrations, by differences of its forces. Its basis is def2-SVP on H to F, and def2-TZVP on heavier atoms without the main groups' f functions, with diffuse functions on N, chalcogens and halogens. Every structure, vibration and energy here is from DFT or beyond. ", "energies": "Final energies are single points by PySCF, in the def2-TZVPD basis with density fitting, in SMD's continuum of water at 25 °C, with SMD18's radii for Br and I and at least 2 Å for each metal. Elements past Kr have def2's scalar-relativistic core potentials, and there is no other relativity, no spin–orbit coupling and no counterpoise correction. The second continuum is C-PCM, with 1.2 times the van der Waals radii (1.32 Å for H, and at least 2.4 Å for metals) and no surface tensions. The values in a vacuum are on the same structures. There most ions with two or more negative charges don't bind their last electrons, which only the basis holds in. CCSD(T) is a composite estimate of its basis limit in a vacuum, with ωB97M-V's solvation energy added: Hartree–Fock in quadruple zeta, MP2's correlation extrapolated from triple and quadruple zeta (both by PySCF), and Psi4's DLPNO-CCSD(T) less its local MP2 in triple zeta, with its normal cut-offs, but for a tight one on pairs and looser ones on triples. The bases are jun-cc-pV(n+d)Z for H, B to F and Al to Cl, cc-pwCVnZ for the d block, and aug-cc-pwCVnZ less its highest diffuse shell for the heavier p block, with core potentials from Cu on. The d block's outer cores and the heavier p block's d shells are correlated, and other cores are frozen. On 14 small reactions of ours, the local approximation was 0.014 eV (0.6% of their mean size) from canonical CCSD(T) on average, and at most 0.04 eV (3%), and bound every complex a little too weakly.", "charges_and_bond_orders": "Charges, Wiberg's bond orders (both in intrinsic atomic orbitals) and frontier levels are ωB97M-V's in SMD. Atoms are numbered by their lines in that point's own structure, and angles are in degrees.", "free_energies": "A free energy adds to each method's energy the zero-point and thermal terms of a rigid rotor and harmonic oscillator, with Grimme's free-rotor entropy for soft modes, at 1 mol/L. Each state is the lowest arrangement that was found for it, with no symmetry number or entropy of conformers, so values are for one bond. Changes of conformer and of hydrogen bonds, the moves of protons away from an intermediate's centre or within the reactants' and products' complexes, and a metal's uptake of water are all taken to be fast.", "barriers_and_rates": "The barrier is the largest rise in free energy along the path, from the separate reactants, their complex, or any intermediate that is reached before that rise's top. B3LYP-D4, with estimated thermal terms, judges which minima off the path are so reached. But where such a minimum seemed deep enough to raise the barrier, and its way in lay within about 30 kJ/mol of that top, ωB97M-V at 25 °C settles it for all methods. Every method's barrier is along the path that is lowest by ωB97M-V, which needn't be its own lowest. Rates are Eyring's, with no tunnelling or recrossing. The continuum is that of pure water at 25 °C at every temperature, which is a rough stand-in for a hot or concentrated bath, and its own entropy is counted in the energy. Bringing molecules together costs a gas's entropy here, so a barrier from the separate reactants probably grows too fast with temperature, by roughly 15 kJ/mol in 100 K, and these rates give no reliable activation energy."}, "known_errors": "These calculations missed their check against measurements, in every method. On 31 measured rates of molecules in water, ωB97M-V's barriers are 13 kJ/mol (17%) off on average, which is over a hundredfold in rate. It orders 49 of 53 clearly different pairs of molecules' rates rightly, but its differences are about as far off as the measured ones are large. Against 19 etch rates of Si, Ge and their compounds, each taken as one site's barrier, it's 27 kJ/mol (30%) off, and orders only 16 of 21 clear pairs rightly, so it doesn't predict selectivities. Its 22 activation energies are 30 kJ/mol (51%) too low on average. No molecule tested an oxidation, fluoride's attack on Si, or any bond of Si or Ge but Si–O, and nothing tested HfO₂, ZrO₂, a low-k film or any III–V compound but AlN. For metals, ωB97M-V's barriers are 15 kJ/mol (29%) too low on average for eight exchanges on dissolved Al and Ga. Against nine etch rates of metals' oxides they are 44 (54%) too low, and order only 8 of 14 clear pairs rightly. In our own tests, three new searches in place of the one, with an earlier and less thorough way of following them up, moved 102 barriers by 4 kJ/mol (6%) on average, 13 of them by over 10, and by at most 26. Converging and vibrating the structures again in a triple-zeta basis on every atom moved 21 smaller cases' barriers by 1.2 kJ/mol (1.4%) on average, and by at most 4. The forces leave out the grid's response. Adding it, on a finer grid, moved 34 structures' free energies by 0.3 kJ/mol on average (0.4% of a typical barrier), and by at most 3.", "separate_reactants": {"about": "The zero of every level is the cluster alone at 1 mol/L, and the etchant together with its waters at 1 mol/L, each in the continuum. Its metal has taken up no more water there, so the other levels include any that it then binds.", "cluster": {"centre": "Al2", "centre's_charge": 1.51, "centre's_neighbours": [{"atoms": "Al2–O5", "group": "O(Si), which leaves", "length_ang": 1.773, "bond_order": 0.53, "charge": -1.09, "hydrogen_bonds_accepted": 0}, {"atoms": "Al2–O1", "group": "OH", "length_ang": 1.759, "bond_order": 0.62, "charge": -1.0, "hydrogen_bonds_accepted": 0, "angle_from_the_leaving_atom": 112}, {"atoms": "Al2–O3", "group": "OH", "length_ang": 1.759, "bond_order": 0.62, "charge": -1.0, "hydrogen_bonds_accepted": 0, "angle_from_the_leaving_atom": 113}, {"atoms": "Al2–O4", "group": "OH", "length_ang": 1.779, "bond_order": 0.57, "charge": -0.96, "hydrogen_bonds_accepted": 1, "angle_from_the_leaving_atom": 101}], "highest_filled_eV": -10.406, "lowest_empty_eV": 0.567}, "etchant_with_its_waters": {"molecules": "H₃PO₄ + 3 H₂O", "highest_filled_eV": -11.023, "imaginary_modes_counted_as_real_per_cm": ["14i"]}}, "mechanism": "binding first: the metal takes a new group, beside its waters or in place of one, and the bond breaks afterwards", "lowest_path_found": [{"point": "the reactants' complex", "molecules": "AlSiH₇O₇ + H₂PO₄⁻ + 3 H₂O", "free_energy_at_25_C_kJ_per_mol": {"ωB97M-V": -9.7, "PBE0-D3(BJ)": -20.7, "LC-ωPBE-D3(BJ)": -10.8}, "energy_without_thermal_terms_by_ωB97M-V_kJ_per_mol": -97.6, "centre": "Al6", "centre's_charge": 1.55, "centre's_neighbours": [{"atoms": "Al6–O5", "group": "O(Si), which leaves", "length_ang": 1.736, "bond_order": 0.58, "charge": -1.07, "hydrogen_bonds_accepted": 0}, {"atoms": "Al6–O7", "group": "OH", "length_ang": 1.746, "bond_order": 0.63, "charge": -0.95, "hydrogen_bonds_accepted": 1, "angle_from_the_leaving_atom": 107}, {"atoms": "Al6–O8", "group": "OH", "length_ang": 1.756, "bond_order": 0.59, "charge": -0.93, "hydrogen_bonds_accepted": 1, "angle_from_the_leaving_atom": 106}, {"atoms": "Al6–O9", "group": "OH₂", "length_ang": 1.835, "bond_order": 0.43, "charge": -0.77, "hydrogen_bonds_accepted": 0, "angle_from_the_leaving_atom": 110}]}, {"point": "saddle 1", "what": "Between the two ends of its descents, Al6–O10 forms.", "unstable_mode_per_cm": "86i", "that_mode_mostly_changes": ["Al6–O10"], "free_energy_at_25_C_kJ_per_mol": {"ωB97M-V": 8.8, "PBE0-D3(BJ)": 4.6, "r²SCAN-D4": -0.7, "LC-ωPBE-D3(BJ)": 9.2}, "energy_without_thermal_terms_by_ωB97M-V_kJ_per_mol": -78.7, "centre": "Al6", "centre's_charge": 1.5, "centre's_neighbours": [{"atoms": "Al6–O5", "group": "O(Si), which leaves", "length_ang": 1.741, "bond_order": 0.57, "charge": -1.07, "hydrogen_bonds_accepted": 0}, {"atoms": "Al6–O7", "group": "OH", "length_ang": 1.785, "bond_order": 0.52, "charge": -0.88, "hydrogen_bonds_accepted": 2, "angle_from_the_leaving_atom": 113}, {"atoms": "Al6–O8", "group": "OH₂", "length_ang": 1.902, "bond_order": 0.38, "charge": -0.72, "hydrogen_bonds_accepted": 0, "angle_from_the_leaving_atom": 95}, {"atoms": "Al6–O9", "group": "OH", "length_ang": 1.731, "bond_order": 0.69, "charge": -0.99, "hydrogen_bonds_accepted": 0, "angle_from_the_leaving_atom": 122}, {"atoms": "Al6–O10", "group": "O(P)", "length_ang": 2.659, "bond_order": 0.15, "charge": -1.0, "hydrogen_bonds_accepted": 2, "angle_from_the_leaving_atom": 81}]}, {"point": "intermediate 1", "what": "an intermediate with the bond whole, and a new group other than water on the metal", "molecules": "AlSiH₇PO₁₀⁻ + 4 H₂O", "free_energy_at_25_C_kJ_per_mol": {"ωB97M-V": -44.2, "PBE0-D3(BJ)": -56.1, "r²SCAN-D4": -58.0, "LC-ωPBE-D3(BJ)": -46.0}, "energy_without_thermal_terms_by_ωB97M-V_kJ_per_mol": -122.1, "centre": "Al6", "centre's_charge": 1.52, "centre's_neighbours": [{"atoms": "Al6–O5", "group": "O(Si), which leaves", "length_ang": 1.749, "bond_order": 0.57, "charge": -1.07, "hydrogen_bonds_accepted": 0}, {"atoms": "Al6–O7", "group": "OH", "length_ang": 1.764, "bond_order": 0.58, "charge": -0.95, "hydrogen_bonds_accepted": 1, "angle_from_the_leaving_atom": 111}, {"atoms": "Al6–O9", "group": "OH", "length_ang": 1.755, "bond_order": 0.6, "charge": -0.94, "hydrogen_bonds_accepted": 1, "angle_from_the_leaving_atom": 112}, {"atoms": "Al6–O14", "group": "O(P)", "length_ang": 1.774, "bond_order": 0.51, "charge": -1.01, "hydrogen_bonds_accepted": 0, "angle_from_the_leaving_atom": 109}]}, {"point": "saddle 2", "what": "Between the two ends of its descents, H27 moves from O17 to O5 and H31 moves from O13 to O17.", "unstable_mode_per_cm": "269i", "that_mode_mostly_changes": ["O5–H27", "O17–H27", "O13–H31"], "free_energy_at_25_C_kJ_per_mol": {"ωB97M-V": -0.1, "PBE0-D3(BJ)": -9.1, "r²SCAN-D4": -21.0, "LC-ωPBE-D3(BJ)": -3.0}, "energy_without_thermal_terms_by_ωB97M-V_kJ_per_mol": -89.9, "centre": "Al6", "centre's_charge": 1.46, "centre's_neighbours": [{"atoms": "Al6–O5", "group": "O(Si), which leaves", "length_ang": 1.922, "bond_order": 0.4, "charge": -0.99, "hydrogen_bonds_accepted": 1}, {"atoms": "Al6–O7", "group": "OH", "length_ang": 1.783, "bond_order": 0.57, "charge": -0.94, "hydrogen_bonds_accepted": 1, "angle_from_the_leaving_atom": 92}, {"atoms": "Al6–O8", "group": "OH₂", "length_ang": 2.05, "bond_order": 0.3, "charge": -0.71, "hydrogen_bonds_accepted": 0, "angle_from_the_leaving_atom": 176}, {"atoms": "Al6–O9", "group": "OH", "length_ang": 1.78, "bond_order": 0.58, "charge": -0.95, "hydrogen_bonds_accepted": 1, "angle_from_the_leaving_atom": 95}, {"atoms": "Al6–O14", "group": "O(P)", "length_ang": 1.794, "bond_order": 0.5, "charge": -1.02, "hydrogen_bonds_accepted": 0, "angle_from_the_leaving_atom": 92}], "other_changing_bonds": [{"atoms": "O5–H27", "length_ang": 1.342, "bond_order": 0.3}, {"atoms": "O13–H31", "length_ang": 1.421, "bond_order": 0.25}, {"atoms": "O17–H27", "length_ang": 1.112, "bond_order": 0.53}, {"atoms": "O17–H31", "length_ang": 1.067, "bond_order": 0.58}]}, {"point": "intermediate 2", "what": "an intermediate with the bond whole, and a new group other than water on the metal", "molecules": "AlSiH₉PO₁₁⁻ + 3 H₂O", "free_energy_at_25_C_kJ_per_mol": {"ωB97M-V": -10.6, "PBE0-D3(BJ)": -15.9, "r²SCAN-D4": -25.0, "LC-ωPBE-D3(BJ)": -10.9}, "energy_without_thermal_terms_by_ωB97M-V_kJ_per_mol": -105.6, "centre": "Al6", "centre's_charge": 1.47, "centre's_neighbours": [{"atoms": "Al6–O5", "group": "OH(Si), which leaves", "length_ang": 2.043, "bond_order": 0.31, "charge": -0.87, "hydrogen_bonds_accepted": 0}, {"atoms": "Al6–O7", "group": "OH", "length_ang": 1.775, "bond_order": 0.57, "charge": -0.93, "hydrogen_bonds_accepted": 1, "angle_from_the_leaving_atom": 88}, {"atoms": "Al6–O8", "group": "OH₂", "length_ang": 1.984, "bond_order": 0.33, "charge": -0.71, "hydrogen_bonds_accepted": 0, "angle_from_the_leaving_atom": 176}, {"atoms": "Al6–O9", "group": "OH", "length_ang": 1.768, "bond_order": 0.6, "charge": -0.95, "hydrogen_bonds_accepted": 1, "angle_from_the_leaving_atom": 92}, {"atoms": "Al6–O14", "group": "O(P)", "length_ang": 1.774, "bond_order": 0.52, "charge": -1.03, "hydrogen_bonds_accepted": 0, "angle_from_the_leaving_atom": 89}]}, {"point": "saddle 3", "what": "Between the two ends of its descents, Al6–O5 breaks.", "unstable_mode_per_cm": "69i", "that_mode_mostly_changes": ["O5–Al6"], "free_energy_at_25_C_kJ_per_mol": {"ωB97M-V": -1.6, "PBE0-D3(BJ)": -7.8, "r²SCAN-D4": -13.9, "LC-ωPBE-D3(BJ)": -1.3}, "energy_without_thermal_terms_by_ωB97M-V_kJ_per_mol": -90.5, "centre": "Al6", "centre's_charge": 1.51, "centre's_neighbours": [{"atoms": "Al6–O5", "group": "OH(Si), which leaves", "length_ang": 2.655, "bond_order": 0.13, "charge": -0.9, "hydrogen_bonds_accepted": 0}, {"atoms": "Al6–O7", "group": "OH", "length_ang": 1.747, "bond_order": 0.63, "charge": -0.95, "hydrogen_bonds_accepted": 1, "angle_from_the_leaving_atom": 82}, {"atoms": "Al6–O8", "group": "OH₂", "length_ang": 1.894, "bond_order": 0.38, "charge": -0.72, "hydrogen_bonds_accepted": 0, "angle_from_the_leaving_atom": 175}, {"atoms": "Al6–O9", "group": "OH", "length_ang": 1.753, "bond_order": 0.6, "charge": -0.93, "hydrogen_bonds_accepted": 1, "angle_from_the_leaving_atom": 83}, {"atoms": "Al6–O14", "group": "O(P)", "length_ang": 1.742, "bond_order": 0.56, "charge": -1.02, "hydrogen_bonds_accepted": 0, "angle_from_the_leaving_atom": 80}]}, {"point": "the products' complex", "molecules": "AlH₅PO₇⁻ + SiH₄O₄ + 3 H₂O", "free_energy_at_25_C_kJ_per_mol": {"ωB97M-V": -15.8, "PBE0-D3(BJ)": -30.7, "r²SCAN-D4": -32.5, "LC-ωPBE-D3(BJ)": -19.2}, "energy_without_thermal_terms_by_ωB97M-V_kJ_per_mol": -96.8, "centre": "Al6", "centre's_charge": 1.56, "centre's_neighbours": [{"atoms": "Al6–O5", "group": "OH(Si), which leaves", "length_ang": 3.74, "bond_order": 0, "charge": -0.9, "hydrogen_bonds_accepted": 1}, {"atoms": "Al6–O7", "group": "OH", "length_ang": 1.748, "bond_order": 0.62, "charge": -0.93, "hydrogen_bonds_accepted": 1}, {"atoms": "Al6–O8", "group": "OH", "length_ang": 1.744, "bond_order": 0.63, "charge": -0.94, "hydrogen_bonds_accepted": 1}, {"atoms": "Al6–O9", "group": "OH₂", "length_ang": 1.834, "bond_order": 0.43, "charge": -0.76, "hydrogen_bonds_accepted": 0}, {"atoms": "Al6–O14", "group": "O(P)", "length_ang": 1.751, "bond_order": 0.56, "charge": -1.02, "hydrogen_bonds_accepted": 0}]}], "barrier": {"at_25_C_kJ_per_mol": {"ωB97M-V": 44.1, "PBE0-D3(BJ)": 48.3, "r²SCAN-D4": 44.0, "LC-ωPBE-D3(BJ)": 44.6, "ωB97M-V in C-PCM": 59.0}, "range_over_the_methods_kJ_per_mol": 15.0, "that_range_as_percent_of_ωB97M-V's_barrier": 34, "by_ωB97M-V_it_runs": "from intermediate 1 to saddle 2", "its_parts_by_ωB97M-V_kJ_per_mol": {"energy_in_a_vacuum": 82.2, "the_continuum": -49.9, "zero_point_energy": 2.6, "thermal_enthalpy": -7.6, "minus_T_times_entropy": 16.8}, "the_same_rise_by_the_structures'_B3LYP-D4_kJ_per_mol": 49.8}, "rates": [{"celsius": 25, "barrier_by_ωB97M-V_kJ_per_mol": 44.1, "log10_of_the_rate_per_second_with_1_mol_per_L_of_etchant": {"ωB97M-V": 5.1, "PBE0-D3(BJ)": 4.3, "r²SCAN-D4": 5.1, "LC-ωPBE-D3(BJ)": 5.0, "ωB97M-V in C-PCM": 2.5}}, {"celsius": 80, "barrier_by_ωB97M-V_kJ_per_mol": 46.5, "log10_of_the_rate_per_second_with_1_mol_per_L_of_etchant": {"ωB97M-V": 6.0, "PBE0-D3(BJ)": 5.5, "r²SCAN-D4": 6.1, "LC-ωPBE-D3(BJ)": 6.1, "ωB97M-V in C-PCM": 3.8}}, {"celsius": 160, "barrier_by_ωB97M-V_kJ_per_mol": 50.2, "log10_of_the_rate_per_second_with_1_mol_per_L_of_etchant": {"ωB97M-V": 6.9, "PBE0-D3(BJ)": 6.6, "r²SCAN-D4": 7.2, "LC-ωPBE-D3(BJ)": 7.0, "ωB97M-V in C-PCM": 5.1}}], "another_path": {"mechanism": "binding first: the metal takes a new group, beside its waters or in place of one, and the bond breaks afterwards", "points": ["the reactants' complex", {"point": "saddle 4", "what": "Between the two ends of its descents, Al6–O10 forms.", "unstable_mode_per_cm": "71i", "that_mode_mostly_changes": ["Al6–O10"], "free_energy_at_25_C_kJ_per_mol": {"ωB97M-V": 18.2, "PBE0-D3(BJ)": 12.6, "r²SCAN-D4": 6.8, "LC-ωPBE-D3(BJ)": 18.7}, "energy_without_thermal_terms_by_ωB97M-V_kJ_per_mol": -68.3, "centre": "Al6", "centre's_charge": 1.51, "centre's_neighbours": [{"atoms": "Al6–O5", "group": "O(Si), which leaves", "length_ang": 1.733, "bond_order": 0.57, "charge": -1.06, "hydrogen_bonds_accepted": 0}, {"atoms": "Al6–O7", "group": "OH", "length_ang": 1.74, "bond_order": 0.66, "charge": -0.98, "hydrogen_bonds_accepted": 0, "angle_from_the_leaving_atom": 120}, {"atoms": "Al6–O8", "group": "OH", "length_ang": 1.778, "bond_order": 0.53, "charge": -0.89, "hydrogen_bonds_accepted": 2, "angle_from_the_leaving_atom": 115}, {"atoms": "Al6–O9", "group": "OH₂", "length_ang": 1.904, "bond_order": 0.38, "charge": -0.72, "hydrogen_bonds_accepted": 0, "angle_from_the_leaving_atom": 95}, {"atoms": "Al6–O10", "group": "OH(P)", "length_ang": 2.586, "bond_order": 0.14, "charge": -0.85, "hydrogen_bonds_accepted": 0, "angle_from_the_leaving_atom": 81}]}, {"point": "intermediate 3", "what": "an intermediate with the bond whole, and a new group other than water on the metal", "molecules": "AlSiH₉PO₁₁⁻ + 3 H₂O", "free_energy_at_25_C_kJ_per_mol": {"ωB97M-V": 12.8, "PBE0-D3(BJ)": 8.1, "r²SCAN-D4": 0.5, "LC-ωPBE-D3(BJ)": 11.7}, "energy_without_thermal_terms_by_ωB97M-V_kJ_per_mol": -73.1, "centre": "Al6", "centre's_charge": 1.48, "centre's_neighbours": [{"atoms": "Al6–O5", "group": "O(Si), which leaves", "length_ang": 1.76, "bond_order": 0.55, "charge": -1.07, "hydrogen_bonds_accepted": 0}, {"atoms": "Al6–O7", "group": "OH", "length_ang": 1.757, "bond_order": 0.64, "charge": -0.99, "hydrogen_bonds_accepted": 0, "angle_from_the_leaving_atom": 119}, {"atoms": "Al6–O8", "group": "OH", "length_ang": 1.795, "bond_order": 0.51, "charge": -0.89, "hydrogen_bonds_accepted": 2, "angle_from_the_leaving_atom": 118}, {"atoms": "Al6–O9", "group": "OH₂", "length_ang": 1.987, "bond_order": 0.34, "charge": -0.72, "hydrogen_bonds_accepted": 0, "angle_from_the_leaving_atom": 92}, {"atoms": "Al6–O10", "group": "OH(P)", "length_ang": 2.072, "bond_order": 0.29, "charge": -0.83, "hydrogen_bonds_accepted": 0, "angle_from_the_leaving_atom": 90}]}, {"point": "saddle 5", "what": "Between the two ends of its descents, H24 moves from O10 to O17.", "unstable_mode_per_cm": "666i", "that_mode_mostly_changes": ["O10–H24", "O17–H24"], "free_energy_at_25_C_kJ_per_mol": {"ωB97M-V": 8.4, "PBE0-D3(BJ)": 0.7, "r²SCAN-D4": -9.0, "LC-ωPBE-D3(BJ)": 5.5}, "energy_without_thermal_terms_by_ωB97M-V_kJ_per_mol": -66.3, "note": "By ωB97M-V, with the thermal terms, it lies under a neighbouring minimum, and so is no barrier from that side.", "centre": "Al6", "centre's_charge": 1.46, "centre's_neighbours": [{"atoms": "Al6–O5", "group": "O(Si), which leaves", "length_ang": 1.767, "bond_order": 0.53, "charge": -1.07, "hydrogen_bonds_accepted": 0}, {"atoms": "Al6–O7", "group": "OH", "length_ang": 1.765, "bond_order": 0.62, "charge": -0.99, "hydrogen_bonds_accepted": 0, "angle_from_the_leaving_atom": 119}, {"atoms": "Al6–O8", "group": "OH", "length_ang": 1.785, "bond_order": 0.55, "charge": -0.93, "hydrogen_bonds_accepted": 1, "angle_from_the_leaving_atom": 118}, {"atoms": "Al6–O9", "group": "OH₂", "length_ang": 2.018, "bond_order": 0.31, "charge": -0.72, "hydrogen_bonds_accepted": 0, "angle_from_the_leaving_atom": 89}, {"atoms": "Al6–O10", "group": "O(P)", "length_ang": 1.997, "bond_order": 0.34, "charge": -0.91, "hydrogen_bonds_accepted": 1, "angle_from_the_leaving_atom": 90}], "other_changing_bonds": [{"atoms": "O10–H24", "length_ang": 1.22, "bond_order": 0.4}, {"atoms": "O17–H24", "length_ang": 1.204, "bond_order": 0.42}]}, "intermediate 1", "saddle 2", "intermediate 2", "saddle 3", "the products' complex"], "barrier_at_25_C_kJ_per_mol": {"ωB97M-V": 44.1, "PBE0-D3(BJ)": 48.3, "r²SCAN-D4": 44.0, "LC-ωPBE-D3(BJ)": 44.6, "ωB97M-V in C-PCM": 59.0}}, "net_reaction": {"about": "That bond's reaction with the neutral reagent, between separate molecules in the continuum with no explicit water, each at 1 mol/L but for water, which is pure. Against eight measured equilibria, ωB97M-V's net reactions are 28 kJ/mol (109%) too favourable for the four in which HF replaces a borate's OH, and 6 (47%) off on average for the rest.", "smiles": "O=P(O)(O)O + [OH][Al-]([OH])([OH])[O][Si](O)(O)O >> O=P(O)(O)[O][Al-]([OH])([OH])[OH] + O[Si](O)(O)O", "free_energy_at_25_C_kJ_per_mol": {"ωB97M-V": -31.8, "PBE0-D3(BJ)": -35.1, "r²SCAN-D4": -33.6, "LC-ωPBE-D3(BJ)": -35.2, "CCSD(T)": -32.7}, "energy_without_thermal_terms_by_ωB97M-V_kJ_per_mol": -31.3}, "starts_in_the_search": 11020, "series": ["[M(OH)₃–OSi(OH)₃]⁻, in which what changes is the element M", "[Al(OH)₃–OSi(OH)₃]⁻ with each etchant"], "structures_ang": {"the separate cluster": ["O 1.105 -1.327 -2.375", "Al 0.993 -0.065 -1.155", "O 2.656 0.481 -0.985", "O -0.158 1.234 -1.548", "O 0.311 -0.672 0.365", "Si -0.845 -0.169 1.360", "O -0.302 0.356 2.824", "O -1.900 -1.383 1.733", "O -1.627 1.117 0.699", "H 0.286 -1.773 -2.626", "H 2.823 1.187 -0.347", "H 0.060 1.892 -2.220", "H 0.039 -0.305 3.444", "H -2.213 -1.940 1.004", "H -1.228 1.368 -0.175"], "the reactants' complex": ["O 2.977 -1.155 0.130", "Si 1.405 -1.212 -0.375", "O 1.248 -2.356 -1.521", "O 0.433 -1.657 0.895", "O 1.035 0.257 -0.883", "Al 0.271 1.764 -0.484", "O 1.545 2.925 -0.205", "O -0.988 2.007 -1.684", "O -0.664 1.593 1.086", "O -2.414 -0.203 -1.629", "P -3.059 -0.668 -0.230", "O -2.180 -1.934 0.208", "O -2.886 0.453 0.774", "O -4.440 -1.174 -0.475", "O 3.086 1.365 1.601", "O 0.887 0.320 2.806", "O -0.946 -2.091 -3.044", "H 3.357 -1.931 0.568", "H 0.439 -2.308 -2.101", "H 0.514 -1.083 1.692", "H 1.318 3.807 0.118", "H -1.907 0.674 -1.635", "H -0.171 1.173 1.848", "H -1.541 2.798 -1.636", "H -1.240 -1.757 0.479", "H 3.252 0.561 1.069", "H -1.475 -2.902 -3.086", "H 2.638 1.986 0.980", "H 1.752 0.727 2.533", "H 0.847 0.349 3.773", "H -1.582 1.117 0.993", "H -1.512 -1.443 -2.564"], "saddle 1": ["O 0.843 -3.518 0.606", "Si 0.055 -2.078 0.688", "O 0.566 -1.203 2.000", "O -1.541 -2.391 0.923", "O 0.355 -1.284 -0.668", "Al 0.054 0.250 -1.434", "O 0.585 1.645 -0.454", "O 1.543 0.135 -2.610", "O -1.173 0.458 -2.637", "O -1.927 0.266 0.341", "P -2.061 1.182 1.550", "O -1.130 2.452 1.292", "O -1.421 0.429 2.817", "O -3.422 1.644 1.950", "O 3.676 -0.267 -1.177", "O 2.453 0.551 1.163", "O -3.830 0.143 -1.544", "H 0.804 -4.111 1.370", "H 1.329 -0.594 1.822", "H -2.044 -1.558 0.781", "H 0.992 2.370 -0.950", "H 2.421 -0.028 -2.123", "H -2.113 0.417 -2.382", "H 1.691 0.843 -3.257", "H -0.409 2.226 0.615", "H 3.896 -1.210 -1.128", "H -3.222 0.206 -0.762", "H 3.351 -0.027 -0.275", "H 2.887 1.163 1.776", "H 1.798 1.089 0.642", "H -0.649 -0.154 2.581", "H -4.358 0.954 -1.514"], "intermediate 1": ["O -2.269 -2.051 2.412", "Si -1.029 -1.348 1.588", "O -0.748 -2.184 0.195", "O 0.301 -1.476 2.544", "O -1.446 0.167 1.271", "Al -0.808 1.643 0.585", "O 0.450 2.334 1.609", "O 1.679 -3.362 -0.222", "O -2.079 2.738 0.069", "O -0.435 1.367 -3.346", "P 0.033 0.425 -2.171", "O -0.840 -0.787 -2.035", "O 1.505 0.086 -2.600", "O 0.113 1.263 -0.883", "O 2.852 -0.926 -0.669", "O 2.233 0.310 1.736", "O -2.525 2.710 -2.577", "H -2.178 -2.980 2.671", "H 0.780 -3.009 -0.008", "H 1.069 -0.906 2.298", "H 0.202 2.631 2.495", "H 1.990 -3.775 0.598", "H -2.826 2.917 0.655", "H 2.062 -0.331 -1.838", "H -0.818 -1.669 -0.662", "H -1.276 1.891 -3.109", "H 2.489 -1.833 -0.503", "H 2.654 -0.425 0.158", "H 1.661 1.128 1.734", "H 2.974 0.499 2.330", "H -3.345 2.220 -2.743", "H -2.426 2.731 -1.582"], "saddle 2": ["O -2.505 -1.493 -1.803", "Si -2.944 -0.510 -0.576", "O -4.225 -1.319 0.070", "O -3.416 0.977 -1.082", "O -1.736 -0.296 0.506", "Al -0.394 1.080 0.489", "O -1.614 2.358 0.243", "O 1.079 2.499 0.350", "O 0.256 0.674 2.095", "O 0.055 -1.441 -2.670", "P 0.949 -0.889 -1.591", "O 2.331 -0.449 -2.279", "O 1.286 -1.894 -0.478", "O 0.380 0.415 -0.986", "O 3.356 1.181 -0.323", "O 2.634 -0.580 1.565", "O -0.524 -2.315 1.165", "H -1.572 -1.453 -2.152", "H -4.753 -0.852 0.734", "H -2.838 1.685 -0.674", "H -1.283 3.232 -0.002", "H 1.964 2.123 0.097", "H -0.261 0.025 2.590", "H 1.228 3.038 1.143", "H 2.850 0.147 -1.676", "H 4.247 1.557 -0.261", "H -1.149 -1.430 0.918", "H 3.257 0.544 0.440", "H 2.269 -1.176 0.871", "H 1.821 -0.096 1.865", "H 0.270 -2.218 0.460", "H -1.019 -3.123 0.949"], "intermediate 2": ["O -2.463 -1.522 -1.800", "Si -2.957 -0.532 -0.619", "O -4.241 -1.321 0.023", "O -3.349 0.973 -1.094", "O -1.761 -0.307 0.529", "Al -0.317 1.137 0.503", "O -1.605 2.336 0.276", "O 1.113 2.504 0.353", "O 0.272 0.665 2.102", "O 0.040 -1.438 -2.656", "P 0.950 -0.883 -1.587", "O 2.288 -0.376 -2.329", "O 1.344 -1.873 -0.501", "O 0.349 0.408 -0.971", "O 3.352 1.206 -0.327", "O 2.657 -0.597 1.529", "O -0.546 -2.459 1.267", "H -1.525 -1.470 -2.156", "H -4.785 -0.847 0.671", "H -2.772 1.669 -0.652", "H -1.327 3.225 0.020", "H 2.003 2.130 0.091", "H -0.257 0.027 2.599", "H 1.265 3.073 1.124", "H 2.823 0.200 -1.725", "H 4.239 1.590 -0.258", "H -1.353 -1.175 0.882", "H 3.261 0.548 0.421", "H 2.266 -1.170 0.823", "H 1.858 -0.117 1.864", "H 0.189 -2.337 0.598", "H -1.009 -3.268 1.002"], "saddle 3": ["O -2.520 -1.694 -1.623", "Si -3.034 -0.562 -0.575", "O -4.498 -1.167 -0.122", "O -3.234 0.924 -1.223", "O -2.011 -0.347 0.692", "Al -0.066 1.418 0.307", "O 0.299 0.991 1.961", "O 1.425 2.541 -0.015", "O -1.401 2.479 -0.099", "O -0.002 -1.685 -2.491", "P 0.893 -1.015 -1.481", "O 2.226 -0.569 -2.265", "O 1.293 -1.871 -0.292", "O 0.248 0.322 -1.009", "O 3.499 1.020 -0.404", "O 2.640 -0.493 1.623", "O -0.572 -2.415 1.534", "H -1.582 -1.673 -1.970", "H -5.057 -0.606 0.435", "H -2.597 1.606 -0.863", "H -0.340 0.432 2.423", "H 2.301 2.061 -0.186", "H -1.810 2.983 0.618", "H 1.604 3.270 0.601", "H 2.813 -0.010 -1.695", "H 4.417 1.331 -0.382", "H -1.538 -1.151 1.048", "H 3.352 0.461 0.414", "H 2.213 -1.098 0.964", "H 1.880 0.070 1.902", "H -0.980 -3.269 1.327", "H 0.140 -2.288 0.846"], "the products' complex": ["O -2.800 -1.404 -1.332", "Si -3.084 -0.803 0.150", "O -4.416 -1.620 0.651", "O -3.413 0.791 0.215", "O -1.779 -1.053 1.129", "Al 0.271 1.850 -0.034", "O -1.367 2.436 -0.211", "O 1.543 3.007 0.262", "O 0.113 0.747 1.423", "O -0.492 -0.983 -2.496", "P 0.844 -0.591 -1.927", "O 1.826 -0.504 -3.209", "O 1.452 -1.546 -0.917", "O 0.835 0.863 -1.366", "O 3.825 1.634 0.848", "O 2.301 -0.584 1.461", "O -0.158 -3.055 0.590", "H -1.903 -1.236 -1.752", "H -4.827 -1.356 1.487", "H -2.660 1.432 0.059", "H -1.576 3.006 -0.963", "H 3.041 2.213 0.661", "H -0.642 0.082 1.377", "H 1.373 3.736 0.874", "H 2.750 -0.314 -2.975", "H 4.269 2.043 1.606", "H -1.219 -1.871 0.954", "H 2.941 0.148 1.281", "H 2.104 -0.976 0.570", "H 0.971 0.198 1.565", "H 0.448 -2.553 -0.022", "H -0.571 -3.737 0.039"], "saddle 4": ["O 0.047 1.017 -1.958", "Si 1.362 0.393 -1.213", "O 2.451 1.589 -0.852", "O 2.019 -0.722 -2.239", "O 1.049 -0.341 0.162", "Al -0.061 -1.073 1.274", "O 0.267 -1.026 2.982", "O -1.764 -1.063 0.765", "O 0.406 -2.861 0.820", "O -0.592 1.418 1.724", "P -1.714 2.312 0.977", "O -1.215 2.667 -0.407", "O -2.898 1.247 0.900", "O -2.148 3.466 1.827", "O -1.754 -1.232 -1.997", "O 0.363 -3.012 -1.768", "O 1.824 2.517 1.697", "H -0.482 1.668 -1.388", "H 2.680 2.237 -1.535", "H 2.174 -0.478 -3.164", "H 0.764 -1.769 3.351", "H -2.315 -1.780 1.112", "H -0.075 -3.598 1.230", "H 0.312 1.855 1.743", "H 0.406 -3.014 -0.192", "H -2.542 0.300 0.810", "H -1.868 -1.198 -1.018", "H -1.232 -0.424 -2.180", "H -0.458 -2.485 -1.943", "H 1.077 -2.393 -2.027", "H 1.768 3.485 1.719", "H 2.146 2.298 0.793"], "intermediate 3": ["O 0.159 1.025 -2.137", "Si 1.438 0.423 -1.311", "O 2.448 1.644 -0.807", "O 2.191 -0.504 -2.442", "O 1.041 -0.372 0.010", "Al -0.190 -0.700 1.224", "O 0.263 -0.673 2.921", "O -1.886 -0.873 0.662", "O 0.039 -2.665 1.044", "O -0.555 1.334 1.388", "P -1.706 2.332 0.766", "O -1.372 2.566 -0.686", "O -2.983 1.402 0.919", "O -1.834 3.536 1.636", "O -1.754 -1.089 -2.091", "O -0.216 -3.280 -1.514", "O 1.704 2.548 1.675", "H -0.445 1.629 -1.603", "H 2.795 2.260 -1.470", "H 2.990 -0.982 -2.176", "H 0.534 -1.512 3.314", "H -2.336 -1.697 0.896", "H -0.022 -2.961 0.082", "H 0.323 1.824 1.568", "H 0.866 -3.033 1.393", "H -2.720 0.423 0.796", "H -1.903 -0.972 -1.121", "H -1.136 -0.361 -2.306", "H -0.746 -2.503 -1.832", "H 0.641 -3.200 -1.961", "H 2.258 2.132 2.354", "H 2.113 2.296 0.812"], "saddle 5": ["O -0.182 0.502 -2.384", "Si 1.142 -0.060 -1.616", "O 2.120 1.213 -1.168", "O 1.930 -1.067 -2.664", "O 0.884 -0.885 -0.286", "Al -0.332 -1.326 0.917", "O 0.163 -1.529 2.599", "O -2.002 -1.632 0.366", "O 0.125 -3.269 0.623", "O -0.792 0.600 1.176", "P -2.036 1.472 0.661", "O -1.871 1.746 -0.817", "O -3.272 0.497 0.917", "O -2.198 2.691 1.530", "O 0.029 4.193 1.644", "O 1.290 -3.688 -1.761", "O 1.255 1.886 1.337", "H -0.848 0.986 -1.804", "H 2.284 1.919 -1.811", "H 1.986 -0.836 -3.603", "H 0.039 -0.752 3.158", "H -2.279 -2.546 0.225", "H 0.555 -3.447 -0.263", "H 0.242 1.239 1.283", "H 0.712 -3.653 1.294", "H -2.979 -0.451 0.686", "H 0.056 4.787 0.878", "H -0.853 3.730 1.588", "H 0.701 -4.116 -2.401", "H 1.521 -2.822 -2.164", "H 0.931 2.836 1.413", "H 1.678 1.783 0.446"]}, "run_times": ["search by a learned potential (OrbMol-v2) plus a model of solvation (32 atoms): 778 s on 32 vCPUs (Intel Xeon).", "convergence of saddles, with the descents to their ends, by B3LYP-D4 in C-PCM water, in PySCF, 6 runs (32 atoms): 495 to 1,612 s each on 16 vCPUs (AMD EPYC, Intel Xeon).", "relaxation of the lowest candidates by B3LYP-D4 in C-PCM water, in PySCF, 7 runs (32 atoms): 64 to 727 s each on 16 vCPUs (AMD EPYC, Intel Xeon).", "search by a learned potential (OrbMol-v2) plus a model of solvation, 6 runs (14 to 32 atoms): 142 to 2,106 s each on 16 vCPUs (AMD EPYC, Intel Xeon).", "vibrations by B3LYP-D4 in C-PCM water, in PySCF, 10 runs (32 atoms): 914 to 1,735 s each on 32 vCPUs (AMD EPYC, Intel Xeon).", "def2-TZVPD single points in PySCF, in four functionals in SMD water, and in ωB97M-V also in C-PCM and a vacuum, 12 runs (32 atoms): 1,163 to 1,808 s each on 8 vCPUs (AMD EPYC, Intel Xeon).", "relaxation of the lowest candidates by B3LYP-D4 in C-PCM water, in PySCF, 2 runs (14 to 15 atoms): 170 to 233 s each on 8 vCPUs (AMD EPYC, Intel Xeon).", "vibrations by B3LYP-D4 in C-PCM water, in PySCF, 4 runs (14 to 17 atoms): 172 to 213 s each on 16 vCPUs (AMD EPYC).", "relaxation of the lowest candidates by B3LYP-D4 in C-PCM water, in PySCF, 4 runs (8 to 17 atoms): 57 to 276 s each on 4 vCPUs (AMD EPYC, Intel Xeon).", "def2-TZVPD single points in PySCF, in four functionals in SMD water, and in ωB97M-V also in C-PCM and a vacuum, 6 runs (8 to 17 atoms): 118 to 473 s each on 4 vCPUs (AMD EPYC, Intel Xeon).", "search by a learned potential (OrbMol-v2) plus a model of solvation, 2 runs (8 to 9 atoms): 161 to 208 s each on 4 vCPUs (AMD EPYC).", "vibrations by B3LYP-D4 in C-PCM water, in PySCF, 2 runs (8 to 9 atoms): 62 to 79 s each on 4 vCPUs (AMD EPYC)."]}